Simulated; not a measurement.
{"formula": "Cu2MoTe4", "space_group": "I-42m", "property": "one free layer's structure and bands, and the energy to peel it off the crystal", "method": {"name": "r²SCAN+rVV10, with HSE06 for the gap that is marked so", "program": "dft", "known_error": "In our tests its exfoliation energies lay within the wide scatter of measurements for three crystals and 35% under the one measurement for a fourth, the gaps of 11 monolayers were on average a fifth narrower than tunnelling spectra give on a substrate (which itself narrows them), and the ionisation energies of three dichalcogenides were within 0.15 eV of the usual values on a substrate, so that with the narrow gaps their affinities came out 0.4 to 0.6 eV too large, while wide-gap BN's ionisation energy was 1.5 eV too small. Those tests were all without HSE06."}, "notes": ["The layer's other figures leave out spin–orbit coupling.", "The shortest contact between the crystal's layers is Te–Te.", "The layer was relaxed with about 14 Å of vacuum between its images, keeping its symmetry, and wasn't tested for distortions or unstable vibrations. Its cell is converged to about 0.3% by its stress, with any steps made between relaxations in fixed cells.", "The space group and the ground state are the bulk crystal's, as are the sizes of the errors in the later notes, though their warnings about the method hold for the layer too.", "The remaining notes are on the crystal's structure and ground state.", "r²SCAN+rVV10 puts Cu's and Ag's filled d levels too high, so such a compound's gap is typically 0.6 to 1.1 eV too narrow, and can close."], "caution": "Some of these results are doubtful; see the notes after them.", "values": {"exfoliation_energy_meV_per_Å2": 24.2, "exfoliation_energy_meV_per_atom": 113, "layer_band_gap_eV": 0.52, "layer_gap_is_direct": false, "layer_least_direct_gap_eV": 1.0, "layer_valence_top_at": "M", "layer_conduction_bottom_at": "Γ", "layer_band_gap_hse06_eV": 0.89, "layer_band_gap_with_spin_orbit_eV": 0.51, "layer_ionisation_energy_eV": 4.8, "layer_electron_affinity_eV": 4.28, "layer_magnetic_order": "none", "layer_thickness_between_outermost_nuclei_Å": 3.1, "layer_strain_when_freed_percent": 0.3, "layer_spacing_in_the_crystal_Å": 5.88, "shortest_contact_between_layers_Å": 3.97}, "structure": {"free_layer": {"layer_group_in_its_standard_setting": "p-42m", "cell": {"a": 5.746, "b": 5.746, "gamma": 90.0}, "columns": ["element", "x", "y", "height_Å"], "atoms": [["Cu", 0.0, 0.5, 0.0], ["Cu", 0.5, 0.0, 0.0], ["Mo", 0.5, 0.5, 0.0], ["Te", 0.2487, 0.7513, -1.552], ["Te", 0.7513, 0.2487, -1.552], ["Te", 0.2487, 0.2487, 1.552], ["Te", 0.7513, 0.7513, 1.552]], "relaxed_in": "r²SCAN+rVV10"}, "bulk_crystal": {"cell": {"a": 5.726, "c": 11.769}, "sites": [["Cu", "4c", 0, 0.5, 0], ["Mo", "2a", 0, 0, 0], ["Te", "8i", 0.2514, 0.2514, 0.1331]], "relaxed_in": "r²SCAN+rVV10", "starting_structure": "a guess, made by putting other elements into a structure that a learned potential had relaxed, and scaling its cell"}}, "ground_state": {"method": "r²SCAN+rVV10", "program": "dft", "energy_above_hull_meV_per_atom": 53, "magnetic_order": "none"}, "notes_on_the_results": {"notes": ["Where the edges lie is less sure than the gap, since other valleys may come close.", "In HSE06, by the DFT code, at the same positions and without spin–orbit coupling, the layer's gap is 0.89 eV, indirect by 0.54 eV. The crystal's gap in HSE06 is 0.80 eV.", "In the DFT code's r²SCAN+rVV10, the layer's gap is 0.51 eV with spin–orbit coupling and 0.52 eV without."]}, "run_times": {"this_property": ["r²SCAN+rVV10 single point, 8 runs (7 atoms): from 13 s (36 k-points, cell with vacuum) to 51 s (252 k-points) on 4 vCPUs (AMD EPYC), summing to 3.6 min.", "r²SCAN+rVV10 relaxation in a fixed cell, 3 runs (7 atoms, 36 k-points, cell with vacuum, 4 steps): 19 to 25 s each on 4 vCPUs (AMD EPYC), summing to 67 s.", "r²SCAN+rVV10 single point with band energies, 2 runs (7 atoms, 36 k-points, bands at 42 k-points, cell with vacuum): 12 to 21 s each on 16 vCPUs (AMD EPYC).", "r²SCAN+rVV10 single point with band energies, 2 runs (7 atoms, 36 k-points, bands at 15 k-points, cell with vacuum): 21 to 23 s each on 4 vCPUs (AMD EPYC).", "HSE06 single point with band energies (7 atoms, 36 k-points, bands at 2 k-points): 40 s on 32 vCPUs (AMD EPYC).", "HSE06 single point with band energies (7 atoms, 75 k-points, bands at 5 k-points): 44 s on 16 vCPUs (AMD EPYC).", "HSE06 single point (7 atoms, 36 k-points): 86 s on 32 vCPUs (AMD EPYC).", "HSE06 single point (7 atoms, 75 k-points): 37 s on 16 vCPUs (AMD EPYC).", "r²SCAN+rVV10+SOC single point with band energies (7 atoms, 18 k-points, bands at 10 k-points): 24 s on 16 vCPUs (AMD EPYC).", "Together these used 2.1 vCPU-hours."]}}